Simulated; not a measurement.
{"formula": "Zr5Fe6Al", "space_group": "Immm", "property": "relaxed structure and formation energy", "method": {"name": "r²SCAN", "program": "dft", "known_error": "On magnetic metals in our tests, it missed measured formation enthalpies by 0.08 eV per atom and volumes by 2% on average. Its competing phases and elements may have used any of our builds. Put on one zero, their energies agreed within 0.13 meV per atom in nine of ten, but about one magnetic run in fifty ended in another state."}, "notes": ["A learned potential took the relaxation's first steps, and DFT finished it. No distortion of lower symmetry was looked for, except any that an order of spins or orbitals brings, so the crystal may be unstable against one.", "The hull is built from a list of measured and predicted phases of these elements, in the same method. Most of those were relaxed by a learned potential and then loosely by DFT, which in a few left the potential's cell as it was.", "In our tests the cohesive energies of 22 transition metals missed by 0.4 eV per atom on average, and a compound carries its elements' errors in proportion.", "The states at the Fermi level are averaged over about 0.1 eV.", "A label such as Zr1 counts that element's sites, in the structure's order.", "The formation energy is relative to ω-Zr (lower in r²SCAN than its usual form), ferromagnetic bcc Fe and fcc Al.", "Our list of phases has no other structure of this formula, so none was compared.", "r²SCAN puts the magnetic metals Cr, Fe and Co too low in energy beside many of their compounds, so one that has been made can seem unstable, most of all where that element is among its competing phases. In our tests, the formation energies of CoSb, Co₂P, Zr₂Co, HfCo₂, FeGe, FeSi and Cr₃Si lay about 0.1 to 0.2 eV per atom above measured ones, but those of Pt's alloys with Cr or Fe (CrPt₃, FePt, FePt₃ and Fe₃Pt) lay about as far below.", "r²SCAN can give a metal moments that are too large, or that the real one lacks, and can choose the wrong order."], "caution": "Some of these results are doubtful; see the notes after them.", "values": {"formation_energy_eV_per_atom": -0.055, "energy_above_hull_meV_per_atom": 196, "cohesive_energy_eV_per_atom": 5.06, "band_gap_eV": 0.0, "states_at_fermi_level_per_eV_per_atom": 0.78, "unenhanced_sommerfeld_coefficient_mJ_per_K2_per_mol_of_atoms": 1.85, "density_g_per_cm3": 6.92, "volume_Å3_per_atom": 16.36, "magnetic_order": "ferrimagnetic", "kind_of_order_is_decided_in_this_method": false, "net_moment_μB_per_formula_unit": 7.68, "dimensions_of_bonding": 3, "is_polar": false, "nearest_neighbours_Å": {"Zr–Fe": 2.69, "Fe–Al": 2.75}, "neighbours": {"Zr1": "8 Fe (4 at 2.74 and 4 at 2.76 Å), 2 Al at 3.19 Å and 4 Zr at 3.25 Å", "Zr2": "8 Fe (2 at 2.69, 4 at 2.75 and 2 at 2.94 Å), 2 Al at 3.10 Å and 4 Zr (2 at 3.19 and 2 at 3.27 Å)", "Zr3": "8 Fe (6 at 2.76 and 2 at 2.81 Å) and 6 Zr (2 at 3.19, 2 at 3.25 and 2 at 3.27 Å)", "Fe1": "6 Zr (2 at 2.69, 2 at 2.74 and 2 at 2.81 Å), 2 Al at 2.78 Å and 6 Fe (1 at 3.11, 4 at 3.18 and 1 at 3.26 Å)", "Fe2": "1 Al at 2.75 Å, 7 Zr (2 at 2.75, 4 at 2.76 and 1 at 2.94 Å) and 6 Fe at 3.17 to 3.26 Å", "Al": "8 Fe (4 at 2.75 and 4 at 2.78 Å) and 6 Zr (4 at 3.10 and 2 at 3.19 Å)"}, "lowest_mixture_of_other_formulas": [{"formula": "ZrFe2", "space_group": "Fd-3m", "share_of_atoms": 0.75, "formation_energy_eV_per_atom": -0.199, "structure_is_from": "the Materials Project"}, {"formula": "Zr3Al", "space_group": "Pm-3m", "share_of_atoms": 0.133, "formation_energy_eV_per_atom": -0.309, "structure_is_from": "the Materials Project"}, {"formula": "Zr4Al3", "space_group": "P6/mmm", "share_of_atoms": 0.117, "formation_energy_eV_per_atom": -0.512, "structure_is_from": "the Materials Project"}], "energy_above_that_mixture_meV_per_atom": 196}, "structure": {"cell": {"a": 4.498, "b": 6.372, "c": 13.695}, "sites": [["Zr", "2a", 0, 0, 0], ["Zr", "4i", 0, 0, 0.3438], ["Zr", "4j", 0.5, 0, 0.1709], ["Fe", "4h", 0, 0.2557, 0.5], ["Fe", "8l", 0, 0.2514, 0.164], ["Al", "2d", 0.5, 0, 0.5]], "relaxed_in": "r²SCAN", "before_relaxation": {"source": "a guess, made by putting other elements into a known structure and scaling its cell", "space_group": "Immm", "cell": {"a": 4.36, "b": 6.172, "c": 13.098}, "sites": [["Zr", "2a", 0, 0, 0], ["Zr", "4i", 0, 0, 0.3414], ["Zr", "4j", 0.5, 0, 0.1687], ["Fe", "4h", 0, 0.2505, 0.5], ["Fe", "8l", 0, 0.2509, 0.1658], ["Al", "2d", 0.5, 0, 0.5]]}}, "notes_on_the_results": {"notes": ["The magnetic order is undecided, since the lowest states are too close to rank with confidence."]}, "run_times": {"relaxation_and_ground_state": ["The learned potential PET-OMat, first guess at the structure, which DFT may not use (12 atoms): 12 s on 4 vCPUs (AMD EPYC).", "r²SCAN single point (12 atoms, 48 k-points, spin-polarised): 38 s on 4 vCPUs (AMD EPYC).", "r²SCAN single point, 2 runs (12 atoms, spin-polarised, light settings): 19 s (240 k-points) and 20 s (192 k-points) on 16 vCPUs (AMD EPYC).", "r²SCAN relaxation, 9 runs: from 11 s (12 atoms, 192 k-points, 6 steps) to 2.4 min (24 atoms, 108 k-points, spin-polarised, 8 steps) on 16 vCPUs (AMD EPYC), summing to 11 min.", "r²SCAN single point, 2 runs: 15 s (12 atoms, 240 k-points, light settings) and 29 s (24 atoms, 24 k-points, spin-polarised) on 4 vCPUs (AMD EPYC).", "r²SCAN single point, 29 runs (spin-polarised): from 8 s (12 atoms, 240 k-points, light settings) to 85 s (24 atoms, 240 k-points) on 16 vCPUs, summing to 14 min.", "r²SCAN single point with band energies (12 atoms, 480 k-points, bands at 220 k-points, spin-polarised): 32 s on 16 vCPUs (AMD EPYC).", "Together these used 6.9 vCPU-hours."]}}